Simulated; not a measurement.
{"formula": "Cs6AlSb3", "space_group": "P2_1/m", "property": "refractive index and optical absorption", "method": {"name": "r²SCAN+rVV10 by independent particles, moved to HSE06's gap, without excitons, local fields, phonons or spin–orbit coupling", "program": "dft", "known_error": "In our tests on 54 crystals with direct gaps over 1.2 eV, it missed the refractive index measured below the gap by 3% on average, while Abbe numbers were about a quarter too high, and absorption near the edge was often only half the measured."}, "notes": ["If p, d or f levels of Sb form a band edge, spin–orbit coupling mixes them, which can brighten a weak or forbidden transition, though not one that parity forbids, and can shrink the spread between polarisations.", "The onsets share the error of HSE06's gap. In our tests on 150 semiconductors to which it gave 1 to 4 eV, HSE06 missed the measured gap by 0.3 eV on average, and was up to about 1 eV too narrow in ionic ones.", "The remaining notes are on the crystal's structure and ground state.", "Without spin–orbit coupling, a narrow gap in r²SCAN+rVV10 of a compound of Sb, Te, Hg or Tl can be too wide as well as too narrow."], "caution": "Some of these results are doubtful; see the notes after them.", "values": {"refractive_index_at_long_wavelengths": 2.66, "electronic_permittivity": 7.09, "refractive_index_at_589_nm": 3.27, "refractive_index_at_589_nm_by_polarisation": {"along b": 2.96, "at 23° from c": 3.21, "at 11° from a": 3.63}, "birefringence_at_long_wavelengths": 0.331, "birefringence_at_589_nm": 0.674, "abbe_number": null, "onset_of_direct_absorption_at_1_per_μm_eV": 1.62, "onset_above_band_gap_eV": 0.36, "onset_of_direct_absorption_at_10_per_μm_eV": 1.8, "direct_absorption_at_589_nm_per_μm": 15, "efficiency_of_an_ideal_solar_cell_0.5_μm_thick_by_direct_absorption_percent": 23.5}, "structure": {"cell": {"a": 10.8, "b": 6.486, "c": 12.664, "beta": 101.09}, "sites": [["Cs", "2e", 0.0429, 0.25, 0.0776], ["Cs", "2e", 0.0516, 0.25, 0.4462], ["Cs", "2e", 0.37, 0.25, 0.9823], ["Cs", "2e", 0.3821, 0.25, 0.3262], ["Cs", "2e", 0.3998, 0.25, 0.6348], ["Cs", "2e", 0.7414, 0.25, 0.215], ["Al", "2e", 0.826, 0.25, 0.7209], ["Sb", "2e", 0.0728, 0.25, 0.7678], ["Sb", "2e", 0.6902, 0.25, 0.8762], ["Sb", "2e", 0.7125, 0.25, 0.5182]], "relaxed_in": "r²SCAN+rVV10", "starting_structure": "a measured one from the Crystallography Open Database"}, "ground_state": {"method": "r²SCAN+rVV10", "program": "dft", "energy_above_hull_meV_per_atom": 0, "magnetic_order": "none"}, "notes_on_the_results": {"notes": ["Every transition is moved up by 0.21 eV, which makes the least direct gap 1.42 eV, as in HSE06. The band gap in HSE06 is 1.25 eV, and without phonons nothing is absorbed between the two.", "The transition across r²SCAN+rVV10's least direct gap, at Γ, is weak: its Kane energy 2|p|²/m is 0.36 eV, as a mean over polarisations. That is summed over the 2 transitions within about 0.03 eV of the lowest. The first transition at that point whose mean Kane energy is 1 eV or more lies 0.34 eV higher.", "Some polarisation reaches 1 per μm at 1.50 eV, and at 1.78 eV all of them do, a spread of 0.27 eV. The first polarisation lies at 10° from a and the last along b, 90° apart.", "Up to 8 eV, the mean ε₂, smoothed, has peaks of 8.2 at 3.3 eV and 7.9 at 4.1 eV.", "Light of 589 nm lies above the direct gap, so the index there is the real part of a complex one, which we haven't tested and which can change fast with the wavelength. The mean index doesn't rise from 656 nm to 486, where it is 3.27 and 2.94, so it has no Abbe number.", "Sunlight (AM1.5G) offers 37.4 mA/cm² above the band gap of 1.25 eV, of which a film 500 nm thick on a mirror, with no reflection at its front, absorbs 26.9 by direct transitions. With only the radiative loss of a perfect absorber with that gap, a film's efficiency would be 23.5%.", "Spin–orbit coupling, which is left out, narrows the least direct gap by 0.06 eV, and may move the onsets by as much."]}, "run_times": {"this_property": ["HSE06 single point with band energies (20 atoms, 12 k-points, bands at 6 k-points): 44 s on 32 vCPUs (AMD EPYC).", "r²SCAN+rVV10 single point with independent-particle optics, 2 runs (20 atoms, 24 k-points): 27 s (1 k-point for the optics, 37 empty bands) and 11 min (143 empty bands) on 16 vCPUs (AMD EPYC).", "Together these used 3.5 vCPU-hours."]}}